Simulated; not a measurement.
{"formula": "Ba2P2S6", "space_group": "P2_1/c", "property": "Bader charges", "method": {"name": "r²SCAN+rVV10, with Bader's analysis of the density", "program": "our DFT code", "known_error": "In our tests on over 100 crystals, our DFT code's and VASP's mean charges of an element differed by 0.01 e in the median, and by about 0.3 e at most, in perchlorates, where our DFT code's match a calculation with all the electrons."}, "notes": ["A Bader charge is not an oxidation state: in a salt it's usually smaller, and in an alloy it also counts how the atoms share the space.", "Our own script averages the atoms' charges, and gives any maximum of the density on a bond between two like atoms of a non-metal or metalloid to those atoms.", "The remaining notes are on the crystal's structure and ground state.", "The gap in r²SCAN+rVV10 is typically 20 to 30% too narrow, by our tests."], "values": {"mean_charges_e": {"Ba": 1.54, "P": 1.36, "S": -0.96}, "mean_basin_volumes_Å3": {"Ba": 26.6, "P": 10.7, "S": 30.1}}, "structure": {"cell": {"a": 6.737, "b": 7.566, "c": 11.957, "beta": 123.18}, "sites": [["Ba", "4e", 0.2101, 0.0933, 0.2497], ["P", "4e", 0.1067, 0.6155, 0.0609], ["S", "4e", 0.1371, 0.2054, 0.9624], ["S", "4e", 0.283, 0.7024, 0.9784], ["S", "4e", 0.3136, 0.5268, 0.2507]], "relaxed_in": "r²SCAN+rVV10", "starting_structure": "a measured one from the Crystallography Open Database"}, "ground_state": {"method": "r²SCAN+rVV10", "program": "our DFT code", "energy_above_hull_meV_per_atom": 0, "magnetic_order": "none"}, "run_times": {"this_property": ["Our DFT code, r²SCAN+rVV10 single point with Bader charges (20 atoms, 72 k-points): 9 s on 16 vCPUs (AMD EPYC)."]}}